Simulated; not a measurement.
{"formula": "Th3Co3Sb4", "space_group": "I-43d", "property": "magnetic ground state among collinear orders", "method": {"name": "r²SCAN", "program": "dft", "known_error": "On metals of V to Ni other than oxides and halides in our tests, it told rightly whether a magnet has a net moment or is an antiferromagnet in 82 of 96, made strong magnets' net moments 14% too large on average, and gave moments to 13 of 22 that have no magnetic order. Its competing phases and elements may have used any of our builds. Put on one zero, their energies agreed within 0.13 meV per atom in nine of ten, but about one magnetic run in fifty ended in another state."}, "notes": ["The moments are spins alone, and a site's is that within a sphere whose radius is about 0.4 of its atom's shortest bond.", "The values with spin–orbit coupling rest on a further run, with no atom moved and the spins started along c. All the others leave it out.", "r²SCAN puts the magnetic metals Cr, Fe and Co too low in energy beside many of their compounds, so one that has been made can seem unstable, most of all where that element is among its competing phases.", "r²SCAN can give a metal moments that are too large, or that the real one lacks, and can choose the wrong order."], "caution": "Some of these results are doubtful; see the notes after them.", "structure": {"cell": {"a": 9.637}, "sites": [["Th", "12a", 0.375, 0, 0.25], ["Co", "12b", 0.875, 0, 0.25], ["Sb", "16c", 0.0768, 0.0768, 0.0768]], "relaxed_in": "r²SCAN", "starting_structure": "a measured one from the Crystallography Open Database"}, "values": {"magnetic_order": "ferromagnetic", "kind_of_order_is_decided_in_this_method": true, "net_moment_μB_per_formula_unit": 3.0, "magnetisation_T": 0.16, "site_moments_μB": {"Th": -0.08, "Co": 1.08, "Sb": 0.05}, "spin_polarisation_at_fermi_level_percent": -100, "whole_band_gap_of_the_insulating_spin_eV": 0.94, "with_spin_orbit": {"sizes_of_spin_moments_μB": {"Co": 1.06}, "net_spin_moment_μB_per_formula_unit": 2.96}, "without_it_on_the_same_k_points": {"sizes_of_spin_moments_μB": {"Co": 1.08}, "net_spin_moment_μB_per_formula_unit": 3.0}, "list_of_orders": [{"order": "parallel spins", "energy_meV_per_magnetic_atom": 0}, {"order": "spins opposed in half of the Co–Co pairs at 4.51 Å and 2/3 at 5.39 Å", "energy_meV_per_magnetic_atom": 53}, {"order": "spins opposed in half of the Co–Co pairs at 4.51 Å and half at 5.39 Å", "energy_meV_per_magnetic_atom": 53}, {"order": "spins opposed in half of the Co–Co pairs at 4.51 Å and all at 5.39 Å", "energy_meV_per_magnetic_atom": 55}]}, "ground_state": {"method": "r²SCAN", "program": "dft", "energy_above_hull_meV_per_atom": 67}, "notes_on_the_results": {"notes": ["By their coarse meshes of k-points, the list's energies can be several meV off.", "The polarisation is averaged over about 0.1 eV, and is negative since it favours the minority spin.", "This is the lowest state found from six collinear starts. The list's distances and energies, per Co, are from rougher runs with fewer k-points, on the structure relaxed from parallel spins. With the two compared states relaxed and with the full k-points, the best other state (spins opposed in half of the pairs at 4.51 Å and half at 5.39 Å) lies 22 meV per Co higher. The list leaves out the state without moments, which lies at +97.", "It is a half-metal, with its gap in the majority spin."]}}